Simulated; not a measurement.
{"formula": "Zn2(BO3)Br", "space_group": "R-3c", "property": "electric field gradients and quadrupole couplings", "method": {"name": "r²SCAN", "program": "dft", "known_error": "In our tests on 74 crystals, 83 quadrupole couplings of various elements lay typically 10% from the measured ones, and within 25% four times in five, though small ones can be far off."}, "notes": ["The gradients are for atoms at rest. Vzz is the tensor's principal value of largest size. A coupling is the size of eQVzz/h, for the isotope's tabulated quadrupole moment Q (Stone, IAEA, INDC(NDS)-0833, 2021).", "The remaining notes are on the crystal's structure and ground state.", "The gap in r²SCAN is typically 20 to 30% too narrow, by our tests."], "caution": "Some of these results are doubtful; see the notes after them.", "values": {"sites": {"Zn": {"Vzz_1e21_V_per_m2": 4.11, "asymmetry": 0.0, "isotope": "67Zn", "quadrupole_coupling_size_MHz": 12.1, "highest_NQR_line_MHz": 3.64}, "B": {"Vzz_1e21_V_per_m2": 2.54, "asymmetry": 0.0, "isotope": "11B", "quadrupole_coupling_size_MHz": 2.5, "highest_NQR_line_MHz": 1.25}, "O": {"Vzz_1e21_V_per_m2": -6.52, "asymmetry": 0.87, "isotope": "17O", "quadrupole_coupling_size_MHz": 4.03, "highest_NQR_line_MHz": 1.09}, "Br": {"Vzz_1e21_V_per_m2": 37.3, "asymmetry": 0.0, "Vzz_axis": "along c (towards a neighbouring Zn)", "isotope": "79Br", "quadrupole_coupling_size_MHz": 279, "highest_NQR_line_MHz": 139}}}, "structure": {"cell": {"a": 4.979, "c": 36.969}, "sites": [["Zn", "12c", 0, 0, 0.0654], ["B", "6a", 0, 0, 0.25], ["O", "18e", 0.2758, 0, 0.25], ["Br", "6b", 0, 0, 0]], "relaxed_in": "r²SCAN", "starting_structure": "a calculated one, made by putting other elements into a structure from the Materials Project or the Crystallography Open Database and relaxing it with the learned potential PET-OMat"}, "ground_state": {"method": "r²SCAN", "program": "dft", "energy_above_hull_meV_per_atom": 23, "magnetic_order": "none"}, "notes_on_the_results": {"notes": ["By Löwdin's projections, Br's p orbital along the axis of Vzz holds 1.75 electrons, and the two across it 1.98 each on average. These counts move charge from anions to cations, so they compare only between sites with like neighbours, and to about 0.03 electron. In our tests such counts followed large changes of a gradient, but not always those of about 10%.", "Where the asymmetry is near 1, Vzz's sign and axis say little."]}, "run_times": {"this_property": ["r²SCAN single point with electric field gradients (14 atoms, 169 k-points): 18 s on 4 vCPUs (Intel Xeon).", "r²SCAN single point (14 atoms, 169 k-points): 14 s on 4 vCPUs (Intel Xeon).", "Together these used 2.1 vCPU-minutes."]}}